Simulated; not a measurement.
{"formula": "Sr2NpMoO6", "space_group": "P2_1/c", "property": "orbital make-up of the electronic states", "method": {"name": "r²SCAN+U (U = 1 eV on Np and 2.7 eV on Mo), with Löwdin's projections of the states", "program": "dft", "known_error": "We haven't tested it with a U on an f shell, and without a U another choice of orbitals often changes a share by 10 to 60% of itself, and typically moves a centre by 0.1 eV, or by 0.3 for an early metal's d and 0.7 for a metal's p."}, "notes": ["The DFT code projects the states on free atoms' orbitals, made orthogonal by Löwdin's method, and our own script averages over energy, so counts and shares are approximate.", "A shell's centre is the mean energy of the middle 80% of its filled states, over all its element's atoms, and its marks are the means around their 10% and 90% points. Its count includes its share of the bonds, so a formally empty shell has one too.", "What a shell has below the lowest energy that is counted, as in the 2s bands of N, O and F, is left out, so its count can be short.", "Energies are from the valence-band top, and states are counted down to −12 eV. A shell may have gaps between its marks, so its centre is a mean and needn't be a level. Weight in a distant band can pull a mark far out, and the centre too.", "The U lowers the filled states of the shell that it acts on and raises the empty ones, so these figures depend on its size.", "In reality the 5f states of Np are much changed by spin–orbit coupling and by correlation, which are left out, so their figures are only a rough guide.", "The shares of the highest filled and the lowest empty state are means over any states that are degenerate with them. Those within 0.3 eV can differ, since a flatter band nearby can outweigh that state.", "The rest of the states lies in shells that aren't named, such as most elements' outer s, or in no orbital, as between the atoms. Most metals' empty p shells aren't projected on, so their neighbours' counts and shares take in part of that weight.", "The empty d shell of Sr is projected on for the shares, and not for the counts.", "The d shells of Sr and Np are wide enough to take in part of the neighbours' states, so their weight in the filled states can be too high.", "The remaining notes are on the crystal's structure and ground state.", "The ground state's moments on neptunium are the spins alone, without the orbital moments that spin–orbit coupling brings. The real moments on neptunium, and their order, may be quite different, or they may vanish.", "The gap in r²SCAN+U may be too narrow, but a U on Mo or W can also open a gap in a crystal that is really a metal.", "r²SCAN+U can choose the wrong magnetic order, or give one to a crystal that really has none."], "caution": "The crystal's structure or ground state is in some doubt; see the notes after the results.", "structure": {"cell": {"a": 5.827, "b": 5.926, "c": 10.104, "beta": 125.01}, "sites": [["Sr", "4e", 0.2598, 0.0397, 0.7505], ["Np", "2a", 0, 0, 0], ["Mo", "2d", 0.5, 0, 0.5], ["O", "4e", 0.1671, 0.0272, 0.2516], ["O", "4e", 0.2538, 0.7074, 0.0446], ["O", "4e", 0.3379, 0.211, 0.0445]], "relaxed_in": "r²SCAN+U (U = 1 eV on Np and 2.7 eV on Mo)", "starting_structure": "a calculated one from the Alexandria database"}, "values": {"filled_shells": {"Np 6d": {"electrons_per_atom": 1.7, "centre_eV": -4.69, "lower_mark_eV": -5.7, "upper_mark_eV": -3.0}, "Np 5f": {"electrons_per_atom": 3.7, "centre_eV": -2.19, "lower_mark_eV": -4.3, "upper_mark_eV": -0.5}, "Mo 4d": {"electrons_per_atom": 4.0, "centre_eV": -3.17, "lower_mark_eV": -5.7, "upper_mark_eV": -0.4}, "O 2p": {"electrons_per_atom": 4.9, "centre_eV": -3.78, "lower_mark_eV": -5.4, "upper_mark_eV": -2.3}}, "shares_within_0.3_eV_of_the_valence_band_top_percent": {"Mo 4d": 41, "O 2p": 34, "Np 5f": 20, "Sr 4d": 2, "the rest": 2}, "shares_within_0.3_eV_of_the_conduction_band_bottom_percent": {"Np 5f": 80, "O 2p": 13, "Mo 4d": 3, "Sr 4d": 1, "the rest": 3}, "shares_of_the_highest_filled_state_percent": {"Mo 4d": 37, "O 2p": 34, "Np 5f": 25, "Sr 4d": 2, "the rest": 2}, "shares_of_the_lowest_empty_state_percent": {"Np 5f": 73, "O 2p": 13, "Mo 4d": 8, "Sr 4d": 1, "the rest": 4}, "other_spins_edge_below_the_valence_band_top_eV": 2.23, "other_spins_edge_above_the_conduction_band_bottom_eV": 0.62, "top_and_bottom_have_opposite_spins": false}, "ground_state": {"method": "r²SCAN+U", "program": "dft", "energy_above_hull_meV_per_atom": 33, "magnetic_order": "ferromagnetic"}, "notes_on_the_results": {"notes": ["The remaining notes are on the crystal's structure and ground state.", "The electrons with a U may settle in several states, and this is the lowest that a search found in this cell."]}, "run_times": {"this_property": ["r²SCAN+U single point with density of states, 2 runs (20 atoms, 75 k-points, 700-point k-mesh for the density of states, spin-polarised): 2.5 to 3.1 min each on 16 vCPUs (Intel Xeon).", "Of these, the runs added for the analysis of the shells (methods run: r²SCAN+U) used 50 vCPU-minutes.", "Of these, the runs added for the analysis of the band edges (methods run: r²SCAN+U) used 41 vCPU-minutes.", "A calculation may also rest on runs that weren't added for it."]}}